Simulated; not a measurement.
{"formula": "C10H8I3InO2", "space_group": "P-1", "property": "orbital make-up of the electronic states", "method": {"name": "r²SCAN+rVV10, with Löwdin's projections of the states", "program": "our DFT code", "known_error": "In our tests on 61 crystals, our DFT code and VASP agreed within 0.05 eV on a centre and 1 point on a share nine times in ten, but another choice of orbitals often changes a share by 10 to 60% of itself, and typically moves a centre by 0.1 eV, or by 0.3 for an early metal's d and 0.7 for a metal's p."}, "notes": ["Our DFT code projects the states on free atoms' orbitals, made orthogonal by Löwdin's method, and our own script averages over energy, so counts and shares are approximate.", "A shell's centre is the mean energy of the middle 80% of its filled states, over all its element's atoms, and its marks are the means around their 10% and 90% points. Its count includes its share of the bonds, so a formally empty shell has one too.", "Energies are from the valence-band top, and states are counted down to −12 eV, or −17 for In 5s. A shell may have gaps between its marks, so its centre is a mean and needn't be a level. Weight in a distant band can pull a mark far out, and the centre too.", "The shares of the highest filled and the lowest empty state are means over any states that are degenerate with them. Those within 0.3 eV can differ, since a flatter band nearby can outweigh that state.", "The rest of the states lies in shells that aren't named, such as most elements' outer s, or in no orbital, as between the atoms.", "These states are calculated without spin–orbit coupling, which would split I 5p and In 5p.", "The remaining notes are on the crystal's structure and ground state.", "In a crystal of molecules, the gap in r²SCAN+rVV10 was typically 35 to 45% narrower than by G₀W₀ in our tests.", "With spin–orbit coupling a gap in r²SCAN+rVV10 is usually too narrow, so it needn't be nearer the real one than the gap without."], "caution": "Some of these results are doubtful; see the notes after them.", "values": {"filled_shells": {"In 5s": {"electrons_per_atom": 1.0, "centre_eV": -5.42, "lower_mark_eV": -11.5, "upper_mark_eV": -4.1}, "In 5p": {"electrons_per_atom": 1.5, "centre_eV": -3.79, "lower_mark_eV": -11.1, "upper_mark_eV": -1.5}, "H 1s": {"electrons_per_atom": 0.7, "centre_eV": -5.9, "lower_mark_eV": -9.8, "upper_mark_eV": -3.6}, "C 2p": {"electrons_per_atom": 2.7, "centre_eV": -5.2, "lower_mark_eV": -9.5, "upper_mark_eV": -1.5}, "O 2p": {"electrons_per_atom": 3.8, "centre_eV": -5.91, "lower_mark_eV": -8.8, "upper_mark_eV": -2.8}, "I 5p": {"electrons_per_atom": 5.4, "centre_eV": -0.82, "lower_mark_eV": -2.3, "upper_mark_eV": -0.1}}, "shares_within_0.3_eV_of_the_valence_band_top_percent": {"I 5p": 96, "C 2p": 2, "the rest": 1}, "shares_within_0.3_eV_of_the_conduction_band_bottom_percent": {"C 2p": 76, "O 2p": 19, "H 1s": 1, "I 5p": 1, "the rest": 3}, "shares_of_the_highest_filled_state_percent": {"I 5p": 98, "C 2p": 1, "the rest": 1}, "shares_of_the_lowest_empty_state_percent": {"C 2p": 75, "O 2p": 20, "H 1s": 1, "I 5p": 1, "the rest": 3}}, "structure": {"cell": {"a": 7.143, "b": 10.695, "c": 10.956, "alpha": 69.86, "beta": 74.16, "gamma": 78.38}, "sites": [["In", "2i", 0.0775, 0.2704, 0.2987], ["H", "2i", 0.1199, 0.2685, 0.0271], ["H", "2i", 0.1189, 0.219, 0.8259], ["H", "2i", 0.2311, 0.9901, 0.8048], ["H", "2i", 0.3222, -0.0116, 0.4386], ["H", "2i", 0.3449, 0.8083, 0.9905], ["H", "2i", 0.3537, 0.6104, 0.421], ["H", "2i", 0.3949, 0.3597, 0.6458], ["H", "2i", 0.4901, 0.4779, 0.6899], ["C", "2i", 0.1689, 0.1675, 0.021], ["C", "2i", 0.1698, 0.1393, 0.907], ["C", "2i", 0.234, 0.0904, 0.2492], ["C", "2i", 0.2318, 0.0668, 0.1282], ["C", "2i", 0.2327, 0.0104, 0.8949], ["C", "2i", 0.2962, 0.9366, 0.1145], ["C", "2i", 0.3083, 0.9896, 0.3424], ["C", "2i", 0.2956, 0.9086, 0.9983], ["C", "2i", 0.3654, 0.837, 0.2222], ["C", "2i", 0.4774, 0.6145, 0.336], ["O", "2i", 0.3789, 0.8638, 0.3268], ["O", "2i", 0.4222, 0.7158, 0.2189], ["I", "2i", 0.1017, 0.2464, 0.5524], ["I", "2i", 0.1886, 0.5085, 0.1277], ["I", "2i", 0.3046, 0.7463, 0.6994]], "relaxed_in": "r²SCAN+rVV10", "starting_structure": "a measured one from the Crystallography Open Database"}, "ground_state": {"method": "r²SCAN+rVV10", "program": "our DFT code", "energy_above_hull_meV_per_atom": 225, "magnetic_order": "none"}, "notes_on_the_results": {"notes": ["What a shell has below the lowest energy that is counted, as in the 2s bands of N, O and F, is left out, so its count can be short. That limit may run through a band here, so the marks and centres of In 5p may depend on it."]}, "run_times": {"this_property": ["Our DFT code, r²SCAN+rVV10 single point with density of states (48 atoms, 36 k-points, 288-point k-mesh for the density of states): 1.7 min on 16 vCPUs (AMD EPYC)."]}}